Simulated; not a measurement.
{"formula": "Nd5Sb3", "space_group": "P6_3/mcm", "property": "Bader charges", "method": {"name": "r²SCAN+rVV10, with Bader's analysis of the density", "program": "our DFT code", "known_error": "In our tests on ten compounds of lanthanides with 4f in the core, our DFT code's charge on the lanthanide was 0.03 to 0.08 e higher than VASP's, and no other element's differed by more."}, "notes": ["Sites are numbered by element in the order of the structure's list, and are given only where an element's atoms differ by 0.05 e or more.", "A Bader charge is not an oxidation state: in a salt it's usually smaller, and in an alloy it also counts how the atoms share the space.", "Our own script averages the atoms' charges, and gives any maximum of the density on a bond between two like atoms of a non-metal or metalloid to those atoms.", "Electrons between the atoms, as in an electride, count as an atom's unless the density has a maximum there.", "The values leave out spin–orbit coupling.", "The remaining notes are on the crystal's structure and ground state.", "Nd is calculated as trivalent, with its 4f electrons held in the core, so their moment and levels are left out. Its PAW file is pslibrary's, regenerated with an added f projector that was set by agreement with VASP.", "The ground state's values with spin–orbit coupling are our DFT code's without it, plus the changes that VASP finds in r²SCAN, since our DFT code can't add it with our PAW files that hold 4f electrons in the core."], "caution": "The crystal's structure or ground state is in some doubt; see the notes after the results.", "values": {"mean_charges_e": {"Nd": 1.09, "Sb": -1.79}, "charges_of_unlike_sites_e": {"Nd1": 1.05, "Nd2": 1.11}, "mean_basin_volumes_Å3": {"Nd": 25.3, "Sb": 38.3}, "electrons_outside_the_atoms_per_formula_unit": 0.07}, "structure": {"cell": {"a": 9.304, "c": 6.471}, "sites": [["Nd", "4d", "1/3", "2/3", 0], ["Nd", "6g", 0.2509, 0, 0.25], ["Sb", "6g", 0.6151, 0, 0.25]], "relaxed_in": "r²SCAN+rVV10", "starting_structure": "a calculated one from the Materials Project"}, "ground_state": {"method": "r²SCAN+rVV10", "program": "our DFT code", "energy_above_hull_meV_per_atom": 0, "magnetic_order_without_4f_moments": "none"}, "notes_on_the_results": {"notes": ["The density has maxima away from the nuclei, whose 0.07 electrons per formula unit belong to no atom.", "The remaining notes are on the crystal's structure and ground state.", "Learned potentials relaxed some other structures of this formula and put them higher, and DFT didn't calculate them, so one may still be lower."]}, "run_times": {"this_property": ["Our DFT code, r²SCAN+rVV10 single point with Bader charges (16 atoms, 216 k-points): 30 s on 16 vCPUs (AMD EPYC)."]}}